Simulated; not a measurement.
{"formula": "YAuO2", "space_group": "R-3m", "property": "Bader charges", "method": {"name": "r²SCAN, with Bader's analysis of the density", "program": "our DFT code", "known_error": "In our tests on over 100 crystals, our DFT code's and VASP's mean charges of an element differed by 0.01 e in the median, and by about 0.3 e at most, in perchlorates, where our DFT code's match a calculation with all the electrons."}, "notes": ["A Bader charge is not an oxidation state: in a salt it's usually smaller, and in an alloy it also counts how the atoms share the space.", "Our own script averages the atoms' charges, and gives any maximum of the density on a bond between two like atoms of a non-metal or metalloid to those atoms.", "The values leave out spin–orbit coupling.", "The remaining notes are on the crystal's structure and ground state.", "In our tests on compounds of Rh, Ir, Pd, Pt or Au with oxygen or a halogen, the gap in r²SCAN was typically 30 to 50% narrower than HSE06's, which may itself be too wide.", "With spin–orbit coupling a gap in r²SCAN is usually too narrow, so it needn't be nearer the real one than the gap without."], "values": {"mean_charges_e": {"Y": 2.25, "Au": 0.35, "O": -1.3}, "mean_basin_volumes_Å3": {"Y": 12.7, "Au": 25.8, "O": 13.7}}, "structure": {"cell": {"a": 3.556, "c": 18.08}, "sites": [["Y", "3a", 0, 0, 0], ["Au", "3b", 0, 0, 0.5], ["O", "6c", 0, 0, 0.3883]], "relaxed_in": "r²SCAN", "starting_structure": "a calculated one from the Alexandria database"}, "ground_state": {"method": "r²SCAN", "program": "our DFT code", "energy_above_hull_meV_per_atom": 60, "magnetic_order": "none"}, "run_times": {"this_property": ["Our DFT code, r²SCAN single point with Bader charges (4 atoms, 578 k-points): 5 s on 4 vCPUs (AMD EPYC)."]}}